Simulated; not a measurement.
{"formula": "KLi2AsSe4", "space_group": "I-42m", "property": "point defect", "of": {"defect": "Mn on Li's site"}, "method": {"name": "r²SCAN+rVV10 supercell at one k-point, searched from several starting structures in PBEsol, corrected for its size, and set against HSE06's band edges", "program": "VASP 6.6.1, with our DFT code for the band edges and the permittivity, and pydefect 0.10.1 for the correction", "known_error": "Twenty-nine levels of Ti to Cu, nearly all in tetrahedral semiconductors, were 0.2 eV from measured ones on average, but both in gaps of over 3.5 eV were 0.8 too high; formation energies were 0.5 eV off for Schottky and Frenkel pairs, nearly all in halides, and a like calculation of neutral oxygen vacancies was 0.8 eV off."}, "notes": ["Charges from +4 to 0 were calculated, in a supercell of 48 atoms whose images lie 10.9 Å apart. There, at one mean-value k-point, away from Γ, VASP relaxed 29 defect structures with PBEsol, and then, with r²SCAN+rVV10, the best at each charge that the defect held. A relaxation stops, often at its first step in the second functional, once it is predicted to gain under 4 meV more in the first or 8 meV in the second, and that gain is counted. One that runs out of steps may have up to 50 meV left. The size correction (after Kumagai and Oba) uses a static permittivity of 7.4 to 8.5 by axis.", "Only the nearest neighbours are listed, so longer bonds may be left out.", "The remaining notes are on the crystal's structure and ground state.", "The gap in r²SCAN+rVV10 is typically 20 to 30% too narrow, by our tests."], "caution": "Some of these results are doubtful; see the notes after them.", "structure": {"cell": {"a": 6.912, "c": 8.443}, "sites": [["K", "2a", 0, 0, 0], ["Li", "4d", 0, 0.5, 0.25], ["As", "2b", 0, 0, 0.5], ["Se", "8i", 0.1954, 0.1954, 0.343]], "relaxed_in": "r²SCAN+rVV10", "starting_structure": "a calculated one from the Alexandria database"}, "values": {"host_band_gap_eV": 1.79, "stable_charges": [1, 0], "further_charges_may_be_stable": true, "transition_levels": [{"charges": "+1/0", "above_valence_band_eV": 1.66, "below_conduction_band_eV": 0.13}], "formation_energy_with_fermi_level_at_valence_band_top_eV": {"+2": -0.15, "+1": -0.34, "0": 1.32}, "formation_energy_with_fermi_level_in_mid_gap_eV": 0.55, "growth_for_these_energies": {"favours_the_defect": "most", "chemical_potentials_from_elements_at_0_K_eV": {"Mn": -1.87, "Li": -2.08}, "in_equilibrium_with": ["solid Li₂Se from the Materials Project", "solid K₃AsSe₄ from the Materials Project", "solid K₂LiAs₃Se₆ (structure by analogy)", "solid MnSe₂ (structure by analogy)"]}, "unpaired_electrons": {"+1": 5, "0": 4}}, "ground_state": {"method": "r²SCAN+rVV10", "program": "our DFT code", "energy_above_hull_meV_per_atom": 0, "magnetic_order": "none"}, "notes_on_the_results": {"notes": ["Aligned by the mean electrostatic potential, HSE06's valence-band top lies 0.33 eV below r²SCAN+rVV10's, and its conduction-band bottom 0.31 eV above r²SCAN+rVV10's, whose gap is 1.16 eV with the supercell's settings. Unless it is said below, a deep level stays put while those edges move, so its depth changes by that edge's shift.", "At a charge of 0 the electron has a wide orbital made of the band's own states, so that electron's energy is counted from the conduction-band bottom, and moves with it from r²SCAN to HSE06.", "At a charge of +1, with five unpaired electrons and 96% of the atoms' spin on one Mn, it has 4 Se at 2.57 Å, where Li had 4 Se at 2.62 Å. At a charge of 0, with four unpaired electrons and 92% of the atoms' spin on one Mn, it has 4 Se at 2.52 Å, where Li had 4 Se at 2.62 Å.", "At a charge of +4 at least one starting structure didn't settle, or rearranged the whole cell, and is left out. Where Mn has a partly filled d or f shell, its levels are less sure, since r²SCAN misplaces such a shell. No run was made at a negative charge, since the search stops where PBEsol shows no level of the defect's own for more electrons, so such a state isn't ruled out.", "With the Fermi level at the valence-band top, the formation energy is 3.47 eV at a charge of +4. By these runs that charge is never stable, and in a larger cell the defect may not keep it.", "Elemental Mn is taken as antiferromagnetic, body-centred cubic δ-Mn. That came out below α-Mn, the real form at room temperature, in the collinear magnetic orders that we calculated. With the Fermi level less than 0.34 eV above the valence-band top its energy is below zero, so it would form until it had pushed the Fermi level back."]}, "run_times": {"this_property": ["Our DFT code, r²SCAN single point, 2 runs (8 atoms): 10 s (75 k-points) and 16 s (192 k-points) on 4 vCPUs (Intel Xeon).", "Our DFT code, r²SCAN single point with band energies, 3 runs (8 atoms): from 10 s (75 k-points, bands at 10 k-points) to 20 s (75 k-points, bands at 59 k-points) on 4 vCPUs (Intel Xeon), summing to 47 s.", "Our DFT code, HSE06 single point with band energies (8 atoms, 5×5×5 k-mesh, bands at 1 k-point): 72 s on 16 vCPUs (Intel Xeon).", "Our DFT code, r²SCAN DFPT Γ-point phonons, permittivity and Born charges with their ground state (8 atoms, 5×5×5 k-mesh, further k-points of its own for the field's response): 17 s on 16 vCPUs (AMD EPYC).", "pydefect, finite-size charge corrections, 28 runs: 2 to 4 s each on 4 vCPUs, summing to 66 s.", "Its runs, timed or not, include those on the perfect crystal, and any on an element, but not those behind its hull of competing phases."]}}